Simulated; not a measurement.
{"formula": "C28H30N4O4", "space_group": "P-1", "property": "spin–orbit splittings at the band edges", "method": {"name": "r²SCAN with spin–orbit coupling", "program": "dft", "known_error": "In our tests on 11 semiconductors with no atom heavier than tellurium, r²SCAN's split-off energies were typically 5% under the measured ones (in Carrier and Wei, arXiv:cond-mat/0403409), while its gaps are usually too narrow, and its spin splittings have had only one test against measurement (Sakano et al., arXiv:1205.3005)."}, "notes": ["The bands, and so the gap, were made self-consistent with spin–orbit coupling, with no atom moved.", "The crystal has an inversion, which with time reversal keeps every level twofold, so no band's spins are split.", "Coordinates of k are in the reciprocal axes of the conventional cell.", "The remaining notes are on the crystal's structure and ground state.", "In a crystal of molecules, the gap in r²SCAN+rVV10 was typically 35 to 45% narrower than by G₀W₀ in our tests."], "structure": {"cell": {"a": 6.881, "b": 9.062, "c": 9.724, "alpha": 80.67, "beta": 78.1, "gamma": 81.09}, "sites": [["C", "2i", -0.0067, 0.0365, 0.2396], ["C", "2i", 0.0448, 0.8777, 0.2509], ["C", "2i", 0.0982, 0.1174, 0.3072], ["C", "2i", 0.1579, 0.8964, 0.839], ["C", "2i", 0.1941, 0.1487, 0.8747], ["C", "2i", 0.2132, 0.7297, 0.8619], ["C", "2i", 0.2511, 0.9917, 0.8934], ["C", "2i", 0.24, 0.0416, 0.382], ["C", "2i", 0.2767, 0.8831, 0.3861], ["C", "2i", 0.301, 0.2515, 0.9299], ["C", "2i", 0.3109, 0.4608, 0.1992], ["C", "2i", 0.3016, 0.5651, 0.5358], ["C", "2i", 0.3495, 0.4096, 0.5569], ["C", "2i", 0.4533, 0.654, 0.4785], ["H", "2i", 0.0516, 0.5886, 0.2139], ["H", "2i", 0.0659, 0.2393, 0.2988], ["H", "2i", 0.0816, 0.6703, 0.8988], ["H", "2i", 0.1473, 0.6134, 0.5634], ["H", "2i", 0.3122, 0.699, 0.939], ["H", "2i", 0.2258, 0.3667, 0.9186], ["H", "2i", 0.2329, 0.3385, 0.6015], ["H", "2i", 0.3087, 0.2145, 0.0415], ["H", "2i", 0.3235, 0.0977, 0.4366], ["H", "2i", 0.3683, 0.9457, 0.9536], ["H", "2i", 0.2896, 0.6879, 0.7628], ["H", "2i", 0.375, 0.4808, 0.0856], ["H", "2i", 0.3688, 0.5351, 0.2548], ["H", "2i", 0.3619, 0.3443, 0.2383], ["H", "2i", 0.4549, 0.2513, 0.8708], ["O", "2i", 0.0994, 0.4796, 0.2241], ["O", "2i", 0.4175, 0.8113, 0.462], ["N", "2i", 0.047, 0.2117, 0.8073], ["N", "2i", 0.1884, 0.8043, 0.3221]], "relaxed_in": "r²SCAN+rVV10", "starting_structure": "a measured one from the Crystallography Open Database"}, "values": {"r²SCAN_gap_without_the_coupling_eV": 2.79, "r²SCAN_gap_with_the_coupling_eV": 2.79, "valence_top_at": "zone-boundary point k = (0, 0.5, 0.5)", "conduction_bottom_at": "Γ", "valence_spin_splitting_meV": 0, "valence_spin_splitting_coefficient_α_eV_Å": 0, "conduction_spin_splitting_meV": 0, "conduction_spin_splitting_coefficient_α_eV_Å": 0}, "ground_state": {"method": "r²SCAN+rVV10", "program": "dft", "energy_above_hull_meV_per_atom": 179, "magnetic_order": "none"}, "notes_on_the_results": {"notes": ["Without the coupling, neither edge is a threefold level that lies clear of the other bands, so no split-off energy is given.", "The remaining notes are on the crystal's structure and ground state.", "Its volume ends 9% smaller than in the measured structure from which it began. The calculation leaves out thermal and zero-point expansion."]}, "run_times": {"this_property": ["r²SCAN single point, 2 runs (66 atoms): 12 s (18 k-points) and 21 s (72 k-points) on 16 vCPUs (Intel Xeon).", "r²SCAN single point with band energies, 2 runs (66 atoms, 18 k-points): 18 s (bands at 23 k-points) and 56 s (bands at 77 k-points) on 16 vCPUs (Intel Xeon).", "r²SCAN+SOC single point with band energies (66 atoms, 18 k-points, with a search for the band edges over many further k-points): 60 s on 16 vCPUs (Intel Xeon).", "Together these used 45 vCPU-minutes."]}}